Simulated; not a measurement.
{"formula": "TiRhPd2", "space_group": "P4/mmm", "property": "plasma frequency and Fermi velocity", "method": {"name": "r²SCAN", "program": "The DFT code and BoltzTraP2 26.3.1", "known_error": "In our tests on 28 metals, its plasma frequencies missed the measured ones by 13% in the median and were mostly too high, most of all in the magnets Fe and FeSn, at 1.7 and 2.6 times the measured."}, "notes": ["BoltzTraP2 interpolated the bands from 320 irreducible k-points. The sums over the Fermi surface are at 300 K, without spin–orbit coupling. The plasma frequency is Drude's, unscreened. All electrons are taken to have one mean free path λ, which isn't calculated. Correlations that make electrons heavier are left out."], "structure": {"cell": {"a": 3.831, "c": 3.942}, "sites": [["Ti", "1a", 0, 0, 0], ["Rh", "1c", 0.5, 0.5, 0], ["Pd", "2e", 0, 0.5, 0.5]], "relaxed_in": "r²SCAN", "starting_structure": "a calculated one from the Alexandria database"}, "values": {"plasma_frequency_eV": 4.18, "rms_fermi_velocity_1e5_m_per_s": 3.3, "resistivity_times_mean_free_path_1e-16_ohm_m2": 10.6, "lowest_plasma_frequency_eV": 3.96, "highest_plasma_frequency_eV": 4.59, "resistivity_times_mean_free_path_along_best_axis_1e-16_ohm_m2": 7.97, "resistivity_times_mean_free_path_along_worst_axis_1e-16_ohm_m2": 12.8}, "ground_state": {"method": "r²SCAN", "program": "dft", "energy_above_hull_meV_per_atom": 36, "magnetic_order": "none"}, "notes_on_the_results": {"notes": ["The plasma frequency is 3.96 eV in the ab plane and 4.59 along c, with a root mean square of 4.18. On their own k-mesh, these sums have 0.88 states per eV and atom at the Fermi level.", "The resistivity times λ is 12.8 × 10⁻¹⁶ Ω m² in the ab plane and 7.97 along c, with a harmonic mean of 10.6."]}, "run_times": {"this_property": ["r²SCAN single point with band energies, 3 runs (4 atoms, 700 k-points): from 6 s (bands at 128 k-points) to 11 s (bands at 320 k-points) on 4 vCPUs (AMD EPYC), summing to 25 s.", "BoltzTraP2, band interpolation and Boltzmann transport, 2 runs (4 atoms, 5 bands): 6 s (128 irreducible k-points) and 7 s (320 irreducible k-points) on 4 vCPUs (AMD EPYC).", "Together these used 2.5 vCPU-minutes."]}}